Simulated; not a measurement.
{"formula": "HfV2", "space_group": "Fd-3m", "property": "relaxed structure and ground state", "method": {"name": "rev-vdW-DF2", "program": "VASP 6.6.1", "in_general": "The crystal is relaxed with density functional theory in VASP, a plane-wave PAW code, using rev-vdW-DF2, a nonlocal van der Waals functional, with spin. DFT starts from a learned potential's guess (PET-MAD or PET-OMat) where that lies near the starting structure, and from the starting structure too where the guess goes far. A few collinear magnetic orders are tried wherever a moment survives, and the relaxation keeps the starting symmetry unless such an order lowers it. All this is at 0 K, for perfectly ordered crystals, without zero-point energy, spin–orbit coupling or a Hubbard U. VASP gives the energies, forces and stresses, and our own optimiser moves the atoms and the cell, with the stress corrected for the finite cutoff."}, "structure": {"origin_choice": 2, "cell": {"a": 7.255}, "sites": [["Hf", "8a", 0.125, 0.125, 0.125], ["V", "16d", 0.5, 0.5, 0.5]], "relaxed_in": "rev-vdW-DF2", "starting_structure": "a measured one from the Crystallography Open Database", "before_relaxation": {"space_group": "Fd-3m", "origin_choice": 2, "cell": {"a": 7.387}, "sites": [["Hf", "8a", 0.125, 0.125, 0.125], ["V", "16d", 0.5, 0.5, 0.5]]}}, "values": {"volume_Å3_per_atom": 15.91, "density_g_per_cm3": 9.75, "formation_energy_eV_per_atom": 0.032, "band_gap_eV": 0.0, "magnetic_order": "none"}, "measured": ["Measured at an unlisted temperature: a = 7.387 Å (Rapp and Benediktsson, Physics Letters A 74, 449, 1979; COD 1538991). The relaxed volume is 5.3% smaller."], "notes_on_the_results": {"notes": ["Relaxed HfV₂: space group Fd-3m, 6 atoms in the primitive cell, 15.91 Å³ per atom, 9.75 g/cm³", "Neighbours: Hf has 12 V at 3.01 Å and 4 Hf at 3.14 Å. V has 6 V at 2.57 Å and 6 Hf at 3.01 Å [icosahedron].", "Formation energy: 0.032 eV per atom, from hcp Hf (space group P6_3/mmc) and bcc V (space group Im-3m).", "Magnetism: no moments. No lower state came from starting with parallel or opposed spins. The first, coarse run had moments, which died in the relaxation.", "Band gap (rev-vdW-DF2): none, so it is a metal. The density of states at the Fermi level, averaged over about 0.1 eV, is 2.20 per eV per atom."]}, "run_times": {"this_calculation": ["VASP, rev-vdW-DF2 single point, 10 runs: from 38 s (6 atoms, 6×6×6 k-mesh, light settings) to 2.9 min (12 atoms, 108 k-points, spin-polarised, light settings) on 16 vCPUs, summing to 15 min.", "The learned potential PET-OMat, finite-difference Hessian to precondition DFT's relaxation, 2 runs (6 atoms): 11 to 12 s each on 4 vCPUs (AMD EPYC).", "VASP, rev-vdW-DF2 relaxation, 2 runs (6 atoms, 6×6×6 k-mesh, spin-polarised, 3 steps): 3.1 to 3.2 min each on 16 vCPUs (AMD EPYC).", "VASP, rev-vdW-DF2 single point with band energies (6 atoms, 8×8×8 k-mesh, bands at 51 k-points): 1.7 min on 16 vCPUs (AMD EPYC).", "Together these used 6.3 vCPU-hours."]}}